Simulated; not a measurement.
{"subject": "A step of wet etching: the Si–O bond of Si(OH)F₂–OSiH₃, attacked in water by water, helped by H₂SO₄, with 3 further water molecules", "context": "The cluster is a free molecule that stands for one site of SiO₂, with no lattice to hold it. The etchant is met in hot sulfuric acid. Clusters and etchants are crossed systematically, so this needn't be a workable etch, and one step's rate isn't a film's etch rate.", "cluster_smiles": "O[Si:1](F)(F)[O:2][SiH3]", "etchant_smiles": "[OH2:3].OS(O)(=O)=O", "numbered_atoms": "1 is the centre, 2 leaves it, and 3 or an atom like it attacks. Protons on N, O, S and halogens are free to move, so the names are of the starting forms.", "total_charge": 0, "method": {"search": "A learned potential (OrbMol-v2), with a correction for the solvent that we fitted to DFT, searched at random for the complexes, intermediates and saddles, with protons passing directly or by way of the other molecules. It kept only paths on which the named etchant breaks the named bond, though a water may bind the centre too, and which leave the cluster's other bonds whole. So an attack by another of the molecules, on another bond or on a capping group may be faster. Most of that search ran on a quicker network that we taught to copy the potential, which then refined the lowest. All structures are closed shells, so no path by way of radicals, or of the solid's own electrons and holes, was searched.", "structures_and_vibrations": "B3LYP-D4 in PySCF, in a C-PCM continuum of water with SMD's radii (but at least 2 Å for metals), then converged the lowest candidates, followed each saddle downhill to both its ends by relaxations in short steps, and gave the vibrations, by differences of its forces. Its basis is def2-SVP on H to F, and def2-TZVP on heavier atoms without the main groups' f functions, with diffuse functions on N, chalcogens and halogens. Every structure, vibration and energy here is from DFT or beyond. ", "energies": "Final energies are single points by PySCF, in the def2-TZVPD basis with density fitting, in SMD's continuum of water at 25 °C, with SMD18's radii for Br and I and at least 2 Å for each metal. Elements past Kr have def2's scalar-relativistic core potentials, and there is no other relativity, no spin–orbit coupling and no counterpoise correction. The second continuum is C-PCM, with 1.2 times the van der Waals radii (1.32 Å for H, and at least 2.4 Å for metals) and no surface tensions. The values in a vacuum are on the same structures. There most ions with two or more negative charges don't bind their last electrons, which only the basis holds in. CCSD(T) is a composite estimate of its basis limit in a vacuum, with ωB97M-V's solvation energy added: Hartree–Fock in quadruple zeta, MP2's correlation extrapolated from triple and quadruple zeta (both by PySCF), and Psi4's DLPNO-CCSD(T) less its local MP2 in triple zeta, with its normal cut-offs, but for a tight one on pairs and looser ones on triples. The bases are jun-cc-pV(n+d)Z for H, B to F and Al to Cl, cc-pwCVnZ for the d block, and aug-cc-pwCVnZ less its highest diffuse shell for the heavier p block, with core potentials from Cu on. The d block's outer cores and the heavier p block's d shells are correlated, and other cores are frozen. On 14 small reactions of ours, the local approximation was 0.014 eV (0.6% of their mean size) from canonical CCSD(T) on average, and at most 0.04 eV (3%), and bound every complex a little too weakly.", "charges_and_bond_orders": "Charges, Wiberg's bond orders (both in intrinsic atomic orbitals) and frontier levels are ωB97M-V's in SMD. Atoms are numbered by their lines in that point's own structure, and angles are in degrees.", "free_energies": "A free energy adds to each method's energy the zero-point and thermal terms of a rigid rotor and harmonic oscillator, with Grimme's free-rotor entropy for soft modes, at 1 mol/L. Each state is the lowest arrangement that was found for it, with no symmetry number or entropy of conformers, so values are for one bond. Changes of conformer and of hydrogen bonds, the moves of protons away from an intermediate's centre or within the reactants' and products' complexes, and a metal's uptake of water are all taken to be fast.", "barriers_and_rates": "The barrier is the largest rise in free energy along the path, from the separate reactants, their complex, or any intermediate that is reached before that rise's top. B3LYP-D4, with estimated thermal terms, judges which minima off the path are so reached. But where such a minimum seemed deep enough to raise the barrier, and its way in lay within about 30 kJ/mol of that top, ωB97M-V at 25 °C settles it for all methods. Every method's barrier is along the path that is lowest by ωB97M-V, which needn't be its own lowest. Rates are Eyring's, with no tunnelling or recrossing. The continuum is that of pure water at 25 °C at every temperature, which is a rough stand-in for a hot or concentrated bath, and its own entropy is counted in the energy. Bringing molecules together costs a gas's entropy here, so a barrier from the separate reactants probably grows too fast with temperature, by roughly 15 kJ/mol in 100 K, and these rates give no reliable activation energy."}, "known_errors": "These calculations missed their check against measurements, in every method. On 31 measured rates of molecules in water, ωB97M-V's barriers are 13 kJ/mol (17%) off on average, which is over a hundredfold in rate. It orders 49 of 53 clearly different pairs of molecules' rates rightly, but its differences are about as far off as the measured ones are large. Against 19 etch rates of Si, Ge and their compounds, each taken as one site's barrier, it's 27 kJ/mol (30%) off, and orders only 16 of 21 clear pairs rightly, so it doesn't predict selectivities. Its 22 activation energies are 30 kJ/mol (51%) too low on average. No molecule tested an oxidation, fluoride's attack on Si, or any bond of Si or Ge but Si–O, and nothing tested HfO₂, ZrO₂, a low-k film or any III–V compound but AlN. For Si–O bonds, ωB97M-V's barriers are 13 kJ/mol (19%) too high on average for four methylsiloxanes with H₃O⁺ and OH⁻, but 30 (30%) too low against six etch rates of silica. Water's own path also runs in such a bath, so a barrier above water's doesn't mean that this etchant slows the step. In our own tests, three new searches in place of the one, with an earlier and less thorough way of following them up, moved 102 barriers by 4 kJ/mol (6%) on average, 13 of them by over 10, and by at most 26. Converging and vibrating the structures again in a triple-zeta basis on every atom moved 21 smaller cases' barriers by 1.2 kJ/mol (1.4%) on average, and by at most 4. The forces leave out the grid's response. Adding it, on a finer grid, moved 34 structures' free energies by 0.3 kJ/mol on average (0.4% of a typical barrier), and by at most 3.", "separate_reactants": {"about": "The zero of every level is the cluster alone at 1 mol/L, and the etchant together with its waters at 1 mol/L, each in the continuum. That leaves out the coming together of HSO₄⁻ and H₃O⁺ from a dilute bath, whose free energy is +13 kJ/mol by ωB97M-V at 1 mol/L, from three waters round each.", "cluster": {"centre": "Si2", "centre's_charge": 2.09, "centre's_neighbours": [{"atoms": "Si2–O5", "group": "O(Si), which leaves", "length_ang": 1.585, "bond_order": 0.78, "charge": -1.02, "hydrogen_bonds_accepted": 0}, {"atoms": "Si2–O1", "group": "OH", "length_ang": 1.609, "bond_order": 0.79, "charge": -0.91, "hydrogen_bonds_accepted": 0, "angle_from_the_leaving_atom": 111}, {"atoms": "Si2–F3", "group": "F", "length_ang": 1.598, "bond_order": 0.64, "charge": -0.58, "hydrogen_bonds_accepted": 0, "angle_from_the_leaving_atom": 110}, {"atoms": "Si2–F4", "group": "F", "length_ang": 1.598, "bond_order": 0.64, "charge": -0.58, "hydrogen_bonds_accepted": 0, "angle_from_the_leaving_atom": 110}], "highest_filled_eV": -11.554, "lowest_empty_eV": 0.622, "imaginary_modes_counted_as_real_per_cm": ["61i"]}, "etchant_with_its_waters": {"molecules": "HSO₄⁻ + H₃O⁺ + 3 H₂O", "highest_filled_eV": -10.392}}, "mechanism": "associative: the centre takes a new group, and the bond breaks afterwards", "lowest_path_found": [{"point": "the reactants' complex", "molecules": "Si₂H₄O₂F₂ + HSO₄⁻ + H₃O⁺ + 3 H₂O", "free_energy_at_25_C_kJ_per_mol": {"ωB97M-V": 13.8, "PBE0-D3(BJ)": 12.6, "r²SCAN-D4": 10.4, "LC-ωPBE-D3(BJ)": 14.5, "ωB97M-V in C-PCM": 11.1}, "energy_without_thermal_terms_by_ωB97M-V_kJ_per_mol": -43.5, "centre": "Si2", "centre's_charge": 2.06, "centre's_neighbours": [{"atoms": "Si2–O5", "group": "O(Si), which leaves", "length_ang": 1.589, "bond_order": 0.78, "charge": -1.02, "hydrogen_bonds_accepted": 0}, {"atoms": "Si2–O1", "group": "OH", "length_ang": 1.608, "bond_order": 0.79, "charge": -0.9, "hydrogen_bonds_accepted": 1, "angle_from_the_leaving_atom": 117}, {"atoms": "Si2–F3", "group": "F", "length_ang": 1.604, "bond_order": 0.62, "charge": -0.57, "hydrogen_bonds_accepted": 1, "angle_from_the_leaving_atom": 110}, {"atoms": "Si2–F4", "group": "F", "length_ang": 1.597, "bond_order": 0.64, "charge": -0.58, "hydrogen_bonds_accepted": 0, "angle_from_the_leaving_atom": 109}]}, {"point": "saddle 1", "what": "Between the two ends of its descents, Si2–O14 forms.", "unstable_mode_per_cm": "154i", "that_mode_mostly_changes": ["Si2–O14"], "free_energy_at_25_C_kJ_per_mol": {"ωB97M-V": 51.3, "PBE0-D3(BJ)": 56.3, "r²SCAN-D4": 50.2, "LC-ωPBE-D3(BJ)": 56.5, "ωB97M-V in C-PCM": 52.2}, "energy_without_thermal_terms_by_ωB97M-V_kJ_per_mol": -15.7, "centre": "Si2", "centre's_charge": 2.01, "centre's_neighbours": [{"atoms": "Si2–O5", "group": "O(Si), which leaves", "length_ang": 1.639, "bond_order": 0.69, "charge": -1.01, "hydrogen_bonds_accepted": 1}, {"atoms": "Si2–O1", "group": "OH", "length_ang": 1.619, "bond_order": 0.79, "charge": -0.88, "hydrogen_bonds_accepted": 1, "angle_from_the_leaving_atom": 119}, {"atoms": "Si2–F3", "group": "F", "length_ang": 1.633, "bond_order": 0.59, "charge": -0.61, "hydrogen_bonds_accepted": 0, "angle_from_the_leaving_atom": 100}, {"atoms": "Si2–F4", "group": "F", "length_ang": 1.606, "bond_order": 0.63, "charge": -0.57, "hydrogen_bonds_accepted": 0, "angle_from_the_leaving_atom": 117}, {"atoms": "Si2–O14", "group": "OH₂", "length_ang": 2.251, "bond_order": 0.23, "charge": -0.72, "hydrogen_bonds_accepted": 0, "angle_from_the_leaving_atom": 80}]}, {"point": "intermediate 1", "what": "an adduct", "molecules": "Si₂H₆O₃F₂ + HSO₄⁻ + H₃O⁺ + 2 H₂O", "free_energy_at_25_C_kJ_per_mol": {"ωB97M-V": 32.7, "PBE0-D3(BJ)": 33.2, "r²SCAN-D4": 29.5, "LC-ωPBE-D3(BJ)": 30.8, "ωB97M-V in C-PCM": 36.1}, "energy_without_thermal_terms_by_ωB97M-V_kJ_per_mol": -29.2, "centre": "Si2", "centre's_charge": 1.99, "centre's_neighbours": [{"atoms": "Si2–O5", "group": "O(Si), which leaves", "length_ang": 1.655, "bond_order": 0.67, "charge": -1.02, "hydrogen_bonds_accepted": 1}, {"atoms": "Si2–O1", "group": "OH", "length_ang": 1.667, "bond_order": 0.69, "charge": -0.86, "hydrogen_bonds_accepted": 1, "angle_from_the_leaving_atom": 122}, {"atoms": "Si2–F3", "group": "F", "length_ang": 1.686, "bond_order": 0.53, "charge": -0.62, "hydrogen_bonds_accepted": 0, "angle_from_the_leaving_atom": 94}, {"atoms": "Si2–F4", "group": "F", "length_ang": 1.626, "bond_order": 0.61, "charge": -0.59, "hydrogen_bonds_accepted": 0, "angle_from_the_leaving_atom": 117}, {"atoms": "Si2–O14", "group": "OH₂", "length_ang": 1.845, "bond_order": 0.43, "charge": -0.71, "hydrogen_bonds_accepted": 0, "angle_from_the_leaving_atom": 88}]}, {"point": "saddle 2", "what": "Between the two ends of its descents, H28 moves from O10 to O5 and H29 moves from O14 to O12.", "unstable_mode_per_cm": "180i", "that_mode_mostly_changes": ["O5–H28", "O14–H29", "O10–H28"], "free_energy_at_25_C_kJ_per_mol": {"ωB97M-V": 51.3, "PBE0-D3(BJ)": 47.3, "r²SCAN-D4": 39.1, "LC-ωPBE-D3(BJ)": 46.5, "ωB97M-V in C-PCM": 49.6}, "energy_without_thermal_terms_by_ωB97M-V_kJ_per_mol": -6.2, "centre": "Si2", "centre's_charge": 1.97, "centre's_neighbours": [{"atoms": "Si2–O5", "group": "O(Si), which leaves", "length_ang": 1.797, "bond_order": 0.49, "charge": -0.96, "hydrogen_bonds_accepted": 1}, {"atoms": "Si2–O1", "group": "OH", "length_ang": 1.669, "bond_order": 0.69, "charge": -0.87, "hydrogen_bonds_accepted": 1, "angle_from_the_leaving_atom": 91}, {"atoms": "Si2–F3", "group": "F", "length_ang": 1.64, "bond_order": 0.59, "charge": -0.58, "hydrogen_bonds_accepted": 0, "angle_from_the_leaving_atom": 89}, {"atoms": "Si2–F4", "group": "F", "length_ang": 1.681, "bond_order": 0.53, "charge": -0.64, "hydrogen_bonds_accepted": 0, "angle_from_the_leaving_atom": 179}, {"atoms": "Si2–O14", "group": "OH", "length_ang": 1.682, "bond_order": 0.65, "charge": -0.83, "hydrogen_bonds_accepted": 1, "angle_from_the_leaving_atom": 88}], "other_changing_bonds": [{"atoms": "O5–H28", "length_ang": 1.355, "bond_order": 0.28}, {"atoms": "O10–H28", "length_ang": 1.096, "bond_order": 0.55}, {"atoms": "O12–H29", "length_ang": 1.081, "bond_order": 0.57}, {"atoms": "O14–H29", "length_ang": 1.381, "bond_order": 0.26}]}, {"point": "intermediate 2", "what": "an adduct", "molecules": "Si₂H₆O₃F₂ + HSO₄⁻ + H₃O⁺ + 2 H₂O", "free_energy_at_25_C_kJ_per_mol": {"ωB97M-V": 43.4, "PBE0-D3(BJ)": 44.2, "r²SCAN-D4": 40.0, "LC-ωPBE-D3(BJ)": 42.3, "ωB97M-V in C-PCM": 44.4}, "energy_without_thermal_terms_by_ωB97M-V_kJ_per_mol": -22.3, "centre": "Si2", "centre's_charge": 1.99, "centre's_neighbours": [{"atoms": "Si2–O5", "group": "OH(Si), which leaves", "length_ang": 1.938, "bond_order": 0.36, "charge": -0.84, "hydrogen_bonds_accepted": 0}, {"atoms": "Si2–O1", "group": "OH", "length_ang": 1.654, "bond_order": 0.72, "charge": -0.87, "hydrogen_bonds_accepted": 1, "angle_from_the_leaving_atom": 88}, {"atoms": "Si2–F3", "group": "F", "length_ang": 1.626, "bond_order": 0.6, "charge": -0.58, "hydrogen_bonds_accepted": 0, "angle_from_the_leaving_atom": 84}, {"atoms": "Si2–F4", "group": "F", "length_ang": 1.659, "bond_order": 0.56, "charge": -0.62, "hydrogen_bonds_accepted": 0, "angle_from_the_leaving_atom": 177}, {"atoms": "Si2–O14", "group": "OH", "length_ang": 1.652, "bond_order": 0.71, "charge": -0.87, "hydrogen_bonds_accepted": 1, "angle_from_the_leaving_atom": 86}]}, {"point": "saddle 3", "what": "Between the two ends of its descents, Si2–O5 breaks.", "unstable_mode_per_cm": "160i", "that_mode_mostly_changes": ["Si2–O5"], "free_energy_at_25_C_kJ_per_mol": {"ωB97M-V": 45.2, "PBE0-D3(BJ)": 47.6, "r²SCAN-D4": 43.2, "LC-ωPBE-D3(BJ)": 47.3, "ωB97M-V in C-PCM": 46.4}, "energy_without_thermal_terms_by_ωB97M-V_kJ_per_mol": -18.0, "centre": "Si2", "centre's_charge": 2.01, "centre's_neighbours": [{"atoms": "Si2–O5", "group": "OH(Si), which leaves", "length_ang": 2.237, "bond_order": 0.22, "charge": -0.87, "hydrogen_bonds_accepted": 0}, {"atoms": "Si2–O1", "group": "OH", "length_ang": 1.637, "bond_order": 0.74, "charge": -0.87, "hydrogen_bonds_accepted": 1, "angle_from_the_leaving_atom": 83}, {"atoms": "Si2–F3", "group": "F", "length_ang": 1.608, "bond_order": 0.62, "charge": -0.57, "hydrogen_bonds_accepted": 0, "angle_from_the_leaving_atom": 80}, {"atoms": "Si2–F4", "group": "F", "length_ang": 1.631, "bond_order": 0.59, "charge": -0.6, "hydrogen_bonds_accepted": 0, "angle_from_the_leaving_atom": 177}, {"atoms": "Si2–O14", "group": "OH", "length_ang": 1.633, "bond_order": 0.74, "charge": -0.88, "hydrogen_bonds_accepted": 1, "angle_from_the_leaving_atom": 83}]}, {"point": "the products' complex", "molecules": "SiH₂O₂F₂ + HSO₄⁻ + SiH₄O + H₃O⁺ + 2 H₂O", "free_energy_at_25_C_kJ_per_mol": {"ωB97M-V": 35.8, "PBE0-D3(BJ)": 29.3, "r²SCAN-D4": 29.2, "LC-ωPBE-D3(BJ)": 34.9, "ωB97M-V in C-PCM": 36.6}, "energy_without_thermal_terms_by_ωB97M-V_kJ_per_mol": -21.9, "centre": "Si2", "centre's_charge": 2.07, "centre's_neighbours": [{"atoms": "Si2–O5", "group": "OH(Si), which leaves", "length_ang": 3.451, "bond_order": 0, "charge": -0.89, "hydrogen_bonds_accepted": 1}, {"atoms": "Si2–O1", "group": "OH", "length_ang": 1.61, "bond_order": 0.79, "charge": -0.91, "hydrogen_bonds_accepted": 1}, {"atoms": "Si2–F3", "group": "F", "length_ang": 1.596, "bond_order": 0.65, "charge": -0.57, "hydrogen_bonds_accepted": 0}, {"atoms": "Si2–F4", "group": "F", "length_ang": 1.593, "bond_order": 0.65, "charge": -0.57, "hydrogen_bonds_accepted": 0}, {"atoms": "Si2–O14", "group": "OH", "length_ang": 1.614, "bond_order": 0.77, "charge": -0.89, "hydrogen_bonds_accepted": 1}]}], "barrier": {"at_25_C_kJ_per_mol": {"ωB97M-V": 51.3, "PBE0-D3(BJ)": 56.3, "r²SCAN-D4": 50.2, "LC-ωPBE-D3(BJ)": 56.5, "ωB97M-V in C-PCM": 52.2}, "range_over_the_methods_kJ_per_mol": 6.3, "that_range_as_percent_of_ωB97M-V's_barrier": 12, "by_ωB97M-V_it_runs": "from the separate reactants to saddle 1", "its_parts_by_ωB97M-V_kJ_per_mol": {"energy_in_a_vacuum": -74.3, "the_continuum": 58.6, "zero_point_energy": 11.4, "thermal_enthalpy": -1.3, "minus_T_times_entropy": 56.9}, "the_same_rise_by_the_structures'_B3LYP-D4_kJ_per_mol": 48.5}, "rates": [{"celsius": 25, "barrier_by_ωB97M-V_kJ_per_mol": 51.3, "log10_of_the_rate_per_second_with_1_mol_per_L_of_etchant_with_its_parts_together": {"ωB97M-V": 3.8, "PBE0-D3(BJ)": 2.9, "r²SCAN-D4": 4.0, "LC-ωPBE-D3(BJ)": 2.9, "ωB97M-V in C-PCM": 3.6}}, {"celsius": 80, "barrier_by_ωB97M-V_kJ_per_mol": 62.7, "log10_of_the_rate_per_second_with_1_mol_per_L_of_etchant_with_its_parts_together": {"ωB97M-V": 3.6, "PBE0-D3(BJ)": 3.0, "r²SCAN-D4": 3.9, "LC-ωPBE-D3(BJ)": 2.9, "ωB97M-V in C-PCM": 3.6}}, {"celsius": 160, "barrier_by_ωB97M-V_kJ_per_mol": 79.3, "log10_of_the_rate_per_second_with_1_mol_per_L_of_etchant_with_its_parts_together": {"ωB97M-V": 3.4, "PBE0-D3(BJ)": 3.0, "r²SCAN-D4": 3.7, "LC-ωPBE-D3(BJ)": 3.0, "ωB97M-V in C-PCM": 3.5}}], "net_reaction": {"about": "That bond's reaction with the neutral reagent, between separate molecules in the continuum with no explicit water, each at 1 mol/L but for water, which is pure. Against eight measured equilibria, ωB97M-V's net reactions are 28 kJ/mol (109%) too favourable for the four in which HF replaces a borate's OH, and 6 (47%) off on average for the rest.", "smiles": "O + O[Si](F)(F)O[SiH3] >> O[SiH3] + O[Si](O)(F)F", "free_energy_at_25_C_kJ_per_mol": {"ωB97M-V": 1.2, "PBE0-D3(BJ)": 1.5, "r²SCAN-D4": 0.1, "LC-ωPBE-D3(BJ)": 3.1, "CCSD(T)": 3.9, "ωB97M-V in C-PCM": 1.9}, "energy_without_thermal_terms_by_ωB97M-V_kJ_per_mol": 16.8}, "other_saddles_or_held_points": {"about": "These are the structures' own B3LYP-D4 energies, with no thermal terms, above the reactants' complex. None is on the paths above.", "list": [{"between": ["intermediate 2", "an adduct"], "is_a_saddle": true, "energy_kJ_per_mol": 44.6, "changing_bonds_ang": ["O–H 1.18", "O–H 1.24"]}, {"between": ["an adduct", "an adduct"], "is_a_saddle": true, "energy_kJ_per_mol": 57.0, "changing_bonds_ang": ["O–H 1.18", "O–H 1.23"]}, {"between": ["intermediate 1", "an adduct"], "is_a_saddle": true, "energy_kJ_per_mol": 58.7, "changing_bonds_ang": ["Si–O 2.59"]}, {"between": ["an adduct", "an adduct"], "is_a_saddle": true, "energy_kJ_per_mol": 61.0, "changing_bonds_ang": ["O–H 1.07", "Si–O 2.92", "O–H 1.40"]}, {"between": ["intermediate 1", "an adduct"], "is_a_saddle": true, "energy_kJ_per_mol": 61.1, "changing_bonds_ang": ["O–H 1.32", "Si–O 2.48", "O–H 1.11"]}, {"between": ["an adduct", "an adduct"], "is_a_saddle": true, "energy_kJ_per_mol": 64.2, "changing_bonds_ang": ["O–H 1.39", "Si–O 2.73", "O–H 1.12", "O–H 1.31", "O–H 1.08"]}, {"between": ["intermediate 1", "an adduct"], "is_a_saddle": true, "energy_kJ_per_mol": 73.5, "changing_bonds_ang": ["O–H 2.08"]}]}, "starts_in_the_search": 10269, "series": ["Si–OSiH₃, with OH or F on the centre, in which what changes is the number of F groups on the centre", "Si(OH)F₂–OSiH₃ with each etchant"], "structures_ang": {"the separate cluster": ["O -1.799 0.250 1.042", "Si -0.204 0.268 1.256", "F 0.288 1.692 1.790", "F 0.234 -0.749 2.408", "O 0.548 -0.094 -0.092", "Si 0.784 -0.392 -1.704", "H -2.414 0.453 1.764", "H -0.520 -0.711 -2.328", "H 1.712 -1.537 -1.819", "H 1.371 0.819 -2.318"], "the reactants' complex": ["O 1.679 -1.303 -1.036", "Si 0.983 -2.190 0.110", "F -0.616 -2.128 -0.006", "F 1.309 -3.713 -0.246", "O 1.441 -1.912 1.606", "Si 1.493 -1.046 3.020", "O 0.260 -0.839 -3.398", "O 0.212 2.498 -0.883", "S 1.077 1.916 0.154", "O 0.240 0.742 0.819", "O 1.425 2.871 1.186", "O 2.226 1.196 -0.402", "O -2.203 1.404 1.487", "O -2.744 -0.207 -0.725", "O -1.258 0.968 -2.426", "H -2.471 1.126 2.378", "H 0.127 -0.643 3.413", "H 2.372 0.128 2.853", "H 2.061 -1.958 4.039", "H -0.645 0.255 -2.851", "H 0.838 -0.522 -4.109", "H 0.857 -1.068 -2.652", "H -0.672 1.573 -1.871", "H -0.679 1.041 1.117", "H -2.434 2.346 1.426", "H -2.254 -1.015 -0.493", "H 1.940 -0.358 -0.833", "H -2.680 0.356 0.080", "H -1.886 0.483 -1.757"], "saddle 1": ["O -0.328 1.545 -0.872", "Si -0.501 0.451 -2.053", "F 0.614 1.064 -3.076", "F -1.749 0.565 -3.057", "O 0.125 -1.047 -1.829", "Si 0.197 -2.506 -2.647", "O 2.040 2.356 0.323", "O -0.858 -1.181 1.555", "S 0.531 -1.564 1.837", "O 1.400 -1.053 0.595", "O 1.112 -0.802 2.946", "O 0.720 -2.994 1.949", "O 1.024 1.825 2.570", "O -2.137 -0.453 -0.799", "O -1.390 1.579 1.633", "H -0.853 1.537 -0.034", "H -1.179 -2.982 -2.908", "H 0.921 -3.434 -1.755", "H 0.925 -2.313 -3.920", "H 1.286 2.085 -0.252", "H 2.776 1.773 0.079", "H 1.155 0.847 2.772", "H -1.476 0.615 1.789", "H 1.529 2.033 1.675", "H -2.218 1.990 1.928", "H 0.044 1.899 2.325", "H -2.863 0.138 -0.541", "H 0.930 -1.156 -0.271", "H -1.779 -0.819 0.039"], "intermediate 1": ["O 0.102 -1.358 -1.846", "Si -1.356 -1.044 -1.100", "F -2.170 -0.923 -2.572", "F -2.317 -2.272 -0.639", "O -1.781 0.478 -0.610", "Si -3.098 1.450 -0.920", "O -0.611 0.344 2.604", "O 3.341 -0.383 1.088", "S 3.063 -1.471 0.138", "O 2.569 -0.748 -1.188", "O 4.253 -2.216 -0.210", "O 1.940 -2.315 0.574", "O 1.589 1.445 1.650", "O -0.446 -1.245 0.491", "O 0.571 2.101 -0.569", "H 0.060 -1.429 -2.813", "H -2.949 2.108 -2.238", "H -3.123 2.471 0.151", "H -4.337 0.641 -0.887", "H -1.351 0.973 2.638", "H -0.610 -0.112 3.462", "H 2.266 0.711 1.466", "H 1.215 1.745 0.723", "H 0.805 1.030 2.125", "H -0.234 1.543 -0.611", "H 1.128 1.802 -1.307", "H -0.585 -0.639 1.274", "H 1.620 -0.992 -1.433", "H 0.448 -1.693 0.559"], "saddle 2": ["O -1.254 1.184 -1.228", "Si -1.476 -0.342 -0.590", "F -2.641 -1.323 -1.198", "F -2.567 0.288 0.524", "O -0.319 -1.045 -1.771", "Si -0.524 -2.338 -2.807", "O -0.722 0.018 3.179", "O 2.567 0.729 0.574", "S 2.663 -0.463 -0.254", "O 1.970 -0.186 -1.599", "O 3.996 -0.934 -0.495", "O 1.851 -1.606 0.384", "O 0.720 1.918 2.084", "O -0.503 -0.940 0.645", "O -0.828 3.157 0.564", "H -0.663 1.235 -1.995", "H -0.919 -3.552 -2.057", "H 0.795 -2.552 -3.446", "H -1.537 -2.026 -3.840", "H -1.579 0.288 3.548", "H -0.283 -0.496 3.877", "H 1.385 1.437 1.515", "H 0.079 2.464 1.442", "H 0.168 1.219 2.559", "H -1.022 2.511 -0.166", "H -0.401 3.919 0.142", "H -0.710 -0.658 1.570", "H 0.943 -0.557 -1.691", "H 0.812 -1.349 0.531"], "intermediate 2": ["O -1.358 1.160 -1.239", "Si -1.571 -0.322 -0.536", "F -2.625 -1.361 -1.211", "F -2.688 0.268 0.539", "O -0.328 -1.057 -1.829", "Si -0.535 -2.372 -2.889", "O -0.725 0.019 3.156", "O 2.687 0.738 0.759", "S 2.726 -0.381 -0.189", "O 1.987 -0.057 -1.426", "O 4.060 -0.881 -0.425", "O 1.949 -1.589 0.476", "O 0.761 1.905 2.080", "O -0.544 -0.912 0.616", "O -0.759 3.170 0.519", "H -0.791 1.208 -2.023", "H -0.905 -3.565 -2.104", "H 0.782 -2.541 -3.537", "H -1.579 -2.021 -3.870", "H -1.578 0.305 3.523", "H -0.302 -0.512 3.850", "H 1.466 1.425 1.541", "H 0.146 2.441 1.423", "H 0.197 1.208 2.542", "H -1.013 2.527 -0.188", "H -0.301 3.896 0.067", "H -0.730 -0.645 1.550", "H 0.615 -0.679 -1.729", "H 0.958 -1.374 0.556"], "saddle 3": ["O -1.637 1.179 -1.191", "Si -1.807 -0.262 -0.434", "F -2.671 -1.387 -1.190", "F -2.939 0.217 0.638", "O -0.325 -0.917 -1.977", "Si -0.345 -2.356 -2.842", "O -0.710 0.015 3.133", "O 2.745 0.544 0.957", "S 2.676 -0.395 -0.172", "O 1.958 0.192 -1.313", "O 3.959 -0.970 -0.507", "O 1.802 -1.631 0.306", "O 0.834 1.884 2.093", "O -0.672 -0.833 0.592", "O -0.570 3.178 0.435", "H -1.114 1.186 -2.008", "H -0.564 -3.492 -1.919", "H 0.968 -2.482 -3.513", "H -1.439 -2.283 -3.833", "H -1.551 0.296 3.529", "H -0.282 -0.555 3.794", "H 1.556 1.365 1.609", "H 0.267 2.409 1.392", "H 0.237 1.211 2.547", "H -0.970 2.550 -0.209", "H -0.029 3.787 -0.093", "H -0.779 -0.597 1.553", "H 0.564 -0.491 -1.809", "H 0.838 -1.361 0.432"], "the products' complex": ["O -1.801 0.586 -0.967", "Si -2.125 -0.555 0.122", "F -2.485 -1.920 -0.622", "F -3.420 -0.091 0.925", "O -0.017 -0.363 -2.604", "Si -0.132 -1.766 -3.493", "O -0.707 0.541 3.371", "O 2.618 0.117 1.341", "S 2.540 -0.661 0.094", "O 2.037 0.164 -1.008", "O 3.751 -1.389 -0.208", "O 1.463 -1.808 0.341", "O 0.954 2.008 1.950", "O -0.934 -0.901 1.155", "O -0.373 2.829 -0.040", "H -1.157 0.310 -1.690", "H 0.079 -2.951 -2.626", "H 0.875 -1.770 -4.582", "H -1.500 -1.774 -4.055", "H -1.539 0.939 3.678", "H -0.315 0.110 4.149", "H 1.620 1.299 1.660", "H 0.429 2.337 1.111", "H 0.302 1.535 2.553", "H -0.901 2.089 -0.415", "H 0.199 3.131 -0.764", "H -0.849 -0.404 2.020", "H 0.799 -0.198 -2.058", "H 0.589 -1.445 0.660"]}, "run_times": ["search by a learned potential (OrbMol-v2) plus a model of solvation (29 atoms): 994 s on 32 vCPUs (AMD EPYC).", "convergence of saddles, with the descents to their ends, by B3LYP-D4 in C-PCM water, in PySCF, 10 runs (29 atoms): 516 to 1,609 s each on 16 vCPUs (AMD EPYC, Intel Xeon).", "relaxation of the lowest candidates by B3LYP-D4 in C-PCM water, in PySCF, 4 runs (29 atoms): 458 to 770 s each on 16 vCPUs (AMD EPYC).", "vibrations by B3LYP-D4 in C-PCM water, in PySCF, 7 runs (29 atoms): 657 to 1,021 s each on 32 vCPUs (AMD EPYC).", "def2-TZVPD single points in PySCF, in four functionals in SMD water, and in ωB97M-V also in C-PCM and a vacuum, 13 runs (29 atoms): 745 to 1,399 s each on 8 vCPUs (AMD EPYC, Intel Xeon).", "search by a learned potential (OrbMol-v2) plus a model of solvation, 4 runs (3 to 10 atoms): 10 to 237 s each on 4 vCPUs (AMD EPYC, Intel Xeon).", "relaxation of the lowest candidates by B3LYP-D4 in C-PCM water, in PySCF, 4 runs (3 to 10 atoms): 17 to 294 s each on 4 vCPUs (AMD EPYC).", "vibrations by B3LYP-D4 in C-PCM water, in PySCF, 4 runs (3 to 10 atoms): 7 to 150 s each on 4 vCPUs (AMD EPYC, Intel Xeon).", "search by a learned potential (OrbMol-v2) plus a model of solvation (19 atoms): 861 s on 16 vCPUs (AMD EPYC).", "relaxation of the lowest candidates by B3LYP-D4 in C-PCM water, in PySCF (19 atoms): 231 s on 8 vCPUs (AMD EPYC).", "vibrations by B3LYP-D4 in C-PCM water, in PySCF (19 atoms): 285 s on 16 vCPUs (AMD EPYC).", "def2-TZVPD single points in PySCF, in four functionals in SMD water, and in ωB97M-V also in C-PCM and a vacuum, 5 runs (3 to 19 atoms): 18 to 340 s each on 4 vCPUs (AMD EPYC, Intel Xeon)."]}